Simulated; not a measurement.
{"material": "ZrO2 with La on 3.12% of the cation sites, Ga on 3.12% of the cation sites and compensating vacancies on 1.56% of the O sites, stress-free", "wanted": "its permittivity, stiffness and piezoelectric constants", "series": ["ZrO2 with 1 La on cation sites, 1 X on cation sites and 1 anion vacancy, in a cell of 32 formula units, stress-free: the element X changes", "Fluorite oxides with 1 La on cation sites, 1 Ga on cation sites and 1 anion vacancy, in a cell of 32 formula units, stress-free: the host changes", "ZrO2 with 1 X on cation sites, 1 Ga on cation sites and 1 anion vacancy, in a cell of 32 formula units, stress-free: the element X changes", "ZrO2 with n La on cation sites, n Ga on cation sites and n anion vacancies, in a cell of 32 formula units, stress-free: the number n changes"], "method": "Plane-wave PAW DFT in our DFT code, at 0 K, in a neutral periodic cell of 32 formula units, Zr30LaGaO63, with a smooth cutoff centred at 570 eV (510 in HSE06). Structures were searched with the learned potential PET-MAD, and relaxed on the forces of r²SCAN+rVV10. The cations are in one fixed quasi-random arrangement. Vacancies and guest anions are on the lowest sites that a search of each stress-free phase found. The search for the tetragonal phase leans against forms in which Hf and Zr lose their eighth bond, so such a form can lie lower. The cell's edges are relaxed and its angles held, but for the monoclinic one. Values in r²SCAN, PBEsol, LDA and HSE06 are each relaxed again in that functional, on its own lattice. Gaps are between the last filled and the first empty level on four k-points that include Γ, after a search for lower electronic states. Optical permittivities and Born charges are by perturbation theory, on k-points that our DFT code refines. The ions' harmonic response, the stiffness and the Berry phases are by finite differences on the k-point (¼, ¼, ¼), and in HSE06 on those four points.", "definitions": "Permittivities are relative and at fixed strain, stiffnesses are at fixed field, and piezoelectric constants are the proper ones. All are those of one domain, with no part from moving walls, hopping defects or a change of phase. Axes 1, 2 and 3 are x, y and z, which lie along or near each cell's a, b and c. In the polar phase a is the long axis, and c points along the polarisation as counted from the fluorite structure. The tetragonal phase has a cell like the fluorite's, and its fourfold axis is that of its largest shift, which is usually a. d33f is along c, with the plane across it clamped. A mean is a third of the trace. The effective polar frequency is that at which one vibration with all the Born charges' strength would give the ions' part of the permittivity. The shifts are means along axis 3, for a field or a strain along it, and linearity is tested only there. Coordinations are Hoppe's effective ones.", "known_errors": ["Mean errors of r²SCAN+rVV10 against measurements at room temperature, with marks that were set beforehand: monoclinic and polar fluorites' static permittivity, 17% on 4 values (mark 25%); bulk yttria-stabilised zirconia's static permittivity, 21% on 4 values (mark 20%) and 44% on 1 change with doping, which misses; doped tetragonal and cubic films' static permittivity, 41% on 6 values (mark 25%), which misses; yttria-stabilised zirconia's optical permittivity, 9% on 1 value (mark 10%).", "For HfO2 and its alloys alone, the sizes were off by these amounts: static permittivity −31 to +145% (8 values).", "For ZrO2 and its alloys alone, the sizes were off by these amounts: static permittivity −11 to +27% (6 values); optical permittivity +9% (1 value).", "Laboratories differ by up to about half on these permittivities. Stiffnesses, piezoelectric constants, strained films and uncompensated vacancies weren't checked against measurements.", "Against denser k-meshes, in one or two doped cells, the semilocal permittivities, stiffnesses and e33 moved by 0.2% at most, and the shears' e by under 2%, but the one k-point splits tetragonal HfO2's two equal principal values by up to 6%.", "In 16 polar cells VASP, along our DFT code's patterns of shifts, differed on average by 2.9% in the ions' part of ε33, 3.7% in e33 and 0.6% in C33.", "In 3 doped hafnias, the standard deviation between two or three quasi-random arrangements was 0 to 2% in the monoclinic phase's mean static permittivity, 1 to 5% in the polar one's, 18 to 39% in the tetragonal one's and 7 to 43% in e33.", "In 5 doped zirconias, the standard deviation between two or three quasi-random arrangements was 0 to 1% in the monoclinic phase's mean static permittivity, 1 to 10% in the polar one's, 2 to 7% in the tetragonal one's and 3 to 32% in e33."], "doubts": ["Some of these results are doubtful; see the notes after them."], "phases": {"polar orthorhombic (Pca2₁)": {"mean_static_permittivity": {"r²SCAN+rVV10": 25.3, "r²SCAN": 26.1, "PBEsol": 26.6, "LDA": 24.9, "HSE06": 25.3}, "static_permittivity_11_22_33": {"r²SCAN+rVV10": [22.3, 26.0, 27.7], "r²SCAN": [23.0, 27.0, 28.4], "PBEsol": [23.6, 28.0, 28.3], "LDA": [22.1, 26.0, 26.7], "HSE06": [22.2, 26.1, 27.5]}, "mean_optical_permittivity": {"r²SCAN+rVV10": 5.03, "r²SCAN": 5.01, "PBEsol": 5.49, "LDA": 5.48, "HSE06": 4.65}, "e33_C_per_m2": {"r²SCAN+rVV10": -1.82, "r²SCAN": -1.55, "PBEsol": -1.67, "LDA": -2.03, "HSE06": -1.44}, "e31_C_per_m2": {"r²SCAN+rVV10": -1.52, "r²SCAN": -1.72, "PBEsol": -1.42, "LDA": -1.18, "HSE06": -1.82}, "e32_C_per_m2": {"r²SCAN+rVV10": -2.04, "r²SCAN": -1.99, "PBEsol": -1.9, "LDA": -1.9, "HSE06": -1.9}, "e15_C_per_m2": {"r²SCAN+rVV10": -0.2, "r²SCAN": -0.24, "PBEsol": -0.18, "LDA": -0.13, "HSE06": -0.27}, "e24_C_per_m2": {"r²SCAN+rVV10": 0.58, "r²SCAN": 0.6, "PBEsol": 0.63, "LDA": 0.6, "HSE06": 0.54}, "d33_pm_per_V": {"r²SCAN+rVV10": -3.6, "r²SCAN": -2.4, "PBEsol": -3.3, "LDA": -4.8, "HSE06": -1.9}, "d31_pm_per_V": {"r²SCAN+rVV10": -1.7, "r²SCAN": -3.0, "PBEsol": -1.7, "LDA": -0.2, "HSE06": -3.6}, "d32_pm_per_V": {"r²SCAN+rVV10": -4.2, "r²SCAN": -4.0, "PBEsol": -4.0, "LDA": -3.9, "HSE06": -3.5}, "d15_pm_per_V": {"r²SCAN+rVV10": -2.4, "r²SCAN": -3.1, "PBEsol": -2.4, "LDA": -1.5, "HSE06": -3.5}, "d24_pm_per_V": {"r²SCAN+rVV10": 6.9, "r²SCAN": 7.3, "PBEsol": 8.0, "LDA": 7.2, "HSE06": 6.3}, "d33f_pm_per_V": {"r²SCAN+rVV10": -5.46, "r²SCAN": -4.5, "PBEsol": -5.12, "LDA": -6.21, "HSE06": -3.96}, "C11_C22_C33_GPa": {"r²SCAN+rVV10": [349, 338, 334], "r²SCAN": [334, 341, 343], "PBEsol": [338, 330, 327], "LDA": [363, 342, 329], "HSE06": [333, 358, 361]}, "C23_C13_C12_GPa": {"r²SCAN+rVV10": [106, 99, 132], "r²SCAN": [110, 96, 125], "PBEsol": [107, 101, 131], "LDA": [109, 111, 146], "HSE06": [115, 95, 124]}, "C44_C55_C66_GPa": {"r²SCAN+rVV10": [84, 83, 113], "r²SCAN": [83, 78, 107], "PBEsol": [79, 77, 106], "LDA": [83, 85, 115], "HSE06": [86, 76, 107]}, "Hill_bulk_and_shear_moduli_GPa": {"r²SCAN+rVV10": [188, 100], "r²SCAN": [187, 98], "PBEsol": [186, 95], "LDA": [195, 100], "HSE06": [191, 100]}, "gap_eV": {"r²SCAN+rVV10": 3.93, "r²SCAN": 3.94, "PBEsol": 3.45, "LDA": 3.45, "HSE06": 5.03}, "lattice_constants_A": {"r²SCAN+rVV10": [5.273, 5.052, 5.103], "r²SCAN": [5.288, 5.066, 5.12], "PBEsol": [5.259, 5.044, 5.092], "LDA": [5.216, 5.007, 5.05], "HSE06": [5.271, 5.054, 5.107]}, "what_explains_them_in_r²SCAN+rVV10": {"volume_per_cation_site_A3": 33.98, "density_g_per_cm3": 6.037, "by_element": {"La": {"coordination": 6.4, "bond_A": 2.414, "bader_charge_e": 2.12, "mean_born_charge_e": 4.26, "shift_against_O_pm_per_MV_per_cm": 1.01, "shift_against_O_pm_per_percent_of_strain": -1.99}, "Zr": {"coordination": 6.7, "bond_A": 2.143, "bader_charge_e": 2.68, "mean_born_charge_e": 5.35, "shift_against_O_pm_per_MV_per_cm": 0.95, "shift_against_O_pm_per_percent_of_strain": -1.22}, "Ga": {"coordination": 4.8, "bond_A": 1.968, "bader_charge_e": 1.99, "mean_born_charge_e": 3.52, "shift_against_O_pm_per_MV_per_cm": 0.56, "shift_against_O_pm_per_percent_of_strain": -2.14}, "O": {"coordination": 3.3, "bond_A": 2.139, "bader_charge_e": -1.34, "mean_born_charge_e": -2.67}}, "largest_shear_stress_that_the_held_shape_leaves_GPa": 0.6, "anions'_mean_polar_shift_A": 0.281, "vacancies'_and_guest_anions'_sites": [{"what": "anion vacancy", "bonded_sites": ["La", "Zr", "Zr"], "nearest_dopant_A": 2.0}], "effective_polar_frequency_per_cm": 300, "ions'_part_of_the_permittivity_33": {"linear": 22.7, "between fields of ±1 MV/cm": 22.7}, "with_the_ions_clamped": {"e33_C_per_m2": 0.57, "C33_GPa": 404}, "ions'_part_of_e33_C_per_m2": {"linear": -2.39, "between strains of ±0.5%": -2.39}}}, "tetragonal (P4₂/nmc)": {"mean_static_permittivity": {"r²SCAN+rVV10": 43.5, "r²SCAN": 48.2, "PBEsol": 46.1, "LDA": 34.0, "HSE06": 41.5}, "static_permittivity's_principal_values": {"r²SCAN+rVV10": [21.5, 49.1, 60.0], "r²SCAN": [20.3, 53.8, 70.6], "PBEsol": [23.0, 51.9, 63.5], "LDA": [29.3, 31.2, 41.5], "HSE06": [20.2, 45.4, 59.0]}, "mean_optical_permittivity": {"r²SCAN+rVV10": 5.04, "r²SCAN": 5.0, "PBEsol": 5.51, "LDA": 5.52, "HSE06": 4.65}, "Hill_bulk_and_shear_moduli_GPa": {"r²SCAN+rVV10": [181, 70]}, "gap_eV": {"r²SCAN+rVV10": 4.44, "r²SCAN": 4.42, "PBEsol": 3.92, "LDA": 3.98, "HSE06": 5.59}, "lattice_constants_A": {"r²SCAN+rVV10": [5.194, 5.098, 5.102], "r²SCAN": [5.23, 5.109, 5.115], "PBEsol": [5.174, 5.087, 5.09], "LDA": [5.078, 5.066, 5.058], "HSE06": [5.212, 5.093, 5.101]}, "share_of_Hf_and_Zr_with_eight_bonds_of_those_that_vacancies_allow": {"r²SCAN+rVV10": 0.84, "r²SCAN": 0.84, "PBEsol": 0.84, "LDA": 0.8, "HSE06": 0.76}, "what_explains_them_in_r²SCAN+rVV10": {"volume_per_cation_site_A3": 33.78, "density_g_per_cm3": 6.073, "by_element": {"La": {"coordination": 7.7, "bond_A": 2.445, "bader_charge_e": 2.15, "mean_born_charge_e": 4.25, "shift_against_O_pm_per_MV_per_cm": 1.71}, "Zr": {"coordination": 6.6, "bond_A": 2.152, "bader_charge_e": 2.69, "mean_born_charge_e": 5.41, "shift_against_O_pm_per_MV_per_cm": 2.14}, "Ga": {"coordination": 4.0, "bond_A": 1.881, "bader_charge_e": 1.99, "mean_born_charge_e": 3.27, "shift_against_O_pm_per_MV_per_cm": 1.06}, "O": {"coordination": 3.3, "bond_A": 2.145, "bader_charge_e": -1.35, "mean_born_charge_e": -2.7}}, "largest_shear_stress_that_the_held_shape_leaves_GPa": 0.5, "anions'_mean_tetragonal_shift_along_a_b_c_A": [0.25, 0.06, 0.0], "vacancies'_and_guest_anions'_sites": [{"what": "anion vacancy", "bonded_sites": ["Zr", "Zr", "Zr", "Zr"], "nearest_dopant_A": 4.3}], "effective_polar_frequency_per_cm": 218, "ions'_part_of_the_permittivity_33": {"linear": 52.4, "between fields of ±1 MV/cm": 52.0}}}, "monoclinic (P2₁/c)": {"mean_static_permittivity": {"r²SCAN+rVV10": 20.3, "r²SCAN": 20.8, "PBEsol": 21.2, "LDA": 20.0, "HSE06": 20.0}, "static_permittivity's_principal_values": {"r²SCAN+rVV10": [17.1, 21.4, 22.5], "r²SCAN": [17.6, 21.8, 23.0], "PBEsol": [17.9, 22.2, 23.6], "LDA": [16.9, 21.0, 22.2], "HSE06": [17.3, 20.8, 22.0]}, "mean_optical_permittivity": {"r²SCAN+rVV10": 4.85, "r²SCAN": 4.81, "PBEsol": 5.26, "LDA": 5.26, "HSE06": 4.48}, "Hill_bulk_and_shear_moduli_GPa": {"r²SCAN+rVV10": [169, 85]}, "gap_eV": {"r²SCAN+rVV10": 3.83, "r²SCAN": 3.88, "PBEsol": 3.38, "LDA": 3.33, "HSE06": 5.01}, "lattice_constants_A": {"r²SCAN+rVV10": [5.314, 5.137, 5.22], "r²SCAN": [5.348, 5.16, 5.217], "PBEsol": [5.313, 5.136, 5.204], "LDA": [5.257, 5.092, 5.174], "HSE06": [5.338, 5.155, 5.194]}, "what_explains_them_in_r²SCAN+rVV10": {"angles_deg": [90.0, 90.0, 98.7], "volume_per_cation_site_A3": 35.21, "density_g_per_cm3": 5.826, "by_element": {"La": {"coordination": 5.9, "bond_A": 2.368, "bader_charge_e": 2.13, "mean_born_charge_e": 4.36, "shift_against_O_pm_per_MV_per_cm": 0.76}, "Zr": {"coordination": 6.6, "bond_A": 2.138, "bader_charge_e": 2.68, "mean_born_charge_e": 5.27, "shift_against_O_pm_per_MV_per_cm": 0.6}, "Ga": {"coordination": 5.7, "bond_A": 2.026, "bader_charge_e": 2.02, "mean_born_charge_e": 3.71, "shift_against_O_pm_per_MV_per_cm": 0.89}, "O": {"coordination": 3.4, "bond_A": 2.138, "bader_charge_e": -1.34, "mean_born_charge_e": -2.64}}, "largest_shear_stress_that_the_held_shape_leaves_GPa": 1.1, "vacancies'_and_guest_anions'_sites": [{"what": "anion vacancy", "bonded_sites": ["La", "Zr", "Zr"], "nearest_dopant_A": 2.1}], "effective_polar_frequency_per_cm": 337, "ions'_part_of_the_permittivity_33": {"linear": 16.4, "between fields of ±1 MV/cm": 16.5}}}}, "changes": {"from": "ZrO2, stress-free", "the polar phase's mean static permittivity": {"r²SCAN+rVV10": 0.3, "r²SCAN": 0.3, "PBEsol": 0.2, "LDA": 0.4, "HSE06": 0.5, "methods_agree_on_the_sign": "too close to tell"}, "the polar phase's e33, in C/m²": {"r²SCAN+rVV10": -0.16, "r²SCAN": -0.07, "PBEsol": -0.11, "LDA": -0.25, "HSE06": -0.03, "methods_agree_on_the_sign": "yes"}, "the polar phase's d33 with its plane clamped, in pm/V": {"r²SCAN+rVV10": -1.03, "r²SCAN": -0.6, "PBEsol": -0.83, "LDA": -1.45, "HSE06": -0.4, "methods_agree_on_the_sign": "yes"}, "the tetragonal phase's mean static permittivity": {"r²SCAN+rVV10": -5.2, "r²SCAN": -8.6, "PBEsol": -5.4, "LDA": -6.2, "HSE06": -10.8, "methods_agree_on_the_sign": "yes"}, "the monoclinic phase's mean static permittivity": {"r²SCAN+rVV10": 0.5, "r²SCAN": 0.7, "PBEsol": 0.6, "LDA": 0.5, "HSE06": 0.8, "methods_agree_on_the_sign": "yes"}}, "r²SCAN+rVV10_structure_of_the_polar_phase": {"cell_A": [[10.545, 0.0, 0.0], [0.0, 10.103, 0.0], [0.0, 0.0, 10.207]], "fractional_positions": {"La": "0.9958 0.0118 0.9956", "Zr": "0.9819 0.9895 0.5030; 0.0103 0.7515 0.7518; 0.0129 0.7554 0.2487; 0.9794 0.4795 0.9959; 0.9828 0.4922 0.5072; 0.0145 0.2598 0.7454; 0.0105 0.2667 0.2729; 0.7647 0.9870 0.7456; 0.7632 0.9908 0.2484; 0.7376 0.7544 0.9995; 0.7318 0.7629 0.4963; 0.7659 0.4907 0.2542; 0.7310 0.2597 0.0012; 0.7301 0.2601 0.5077; 0.4842 0.9870 0.9996; 0.4813 0.9907 0.5023; 0.5171 0.7539 0.7497; 0.5151 0.7583 0.2497; 0.4918 0.4910 0.0000; 0.4837 0.4918 0.5018; 0.5200 0.2601 0.7526; 0.5164 0.2571 0.2534; 0.2636 0.9844 0.7547; 0.2633 0.9874 0.2544; 0.2337 0.7509 0.0003; 0.2318 0.7584 0.5009; 0.2663 0.4914 0.7485; 0.2659 0.4912 0.2482; 0.2528 0.2635 0.9912; 0.2370 0.2569 0.4980", "Ga": "0.7635 0.5140 0.7214", "O": "0.8649 0.8508 0.8710; 0.8792 0.8481 0.6219; 0.8658 0.8577 0.3747; 0.8775 0.8433 0.1268; 0.9246 0.5720 0.8135; 0.8130 0.5912 0.5578; 0.9341 0.5861 0.3216; 0.8145 0.5804 0.0668; 0.8940 0.3105 0.8977; 0.8751 0.3617 0.6373; 0.8668 0.3541 0.3867; 0.8837 0.3522 0.1376; 0.9365 0.0770 0.7735; 0.8085 0.0835 0.5523; 0.9398 0.0847 0.3005; 0.8036 0.0905 0.0710; 0.6148 0.8896 0.8750; 0.6292 0.8958 0.6229; 0.6131 0.8956 0.3738; 0.6325 0.8922 0.1238; 0.6825 0.6536 0.8113; 0.5629 0.6634 0.5638; 0.6835 0.6618 0.3146; 0.5656 0.6604 0.0678; 0.6164 0.3858 0.8823; 0.6331 0.4031 0.6337; 0.6171 0.3943 0.3803; 0.6337 0.3932 0.1308; 0.6823 0.1541 0.8190; 0.5629 0.1629 0.5709; 0.6831 0.1615 0.3199; 0.5559 0.1577 0.0720; 0.3668 0.8519 0.8764; 0.3800 0.8554 0.6273; 0.3659 0.8536 0.3776; 0.3846 0.8562 0.1258; 0.4318 0.5896 0.8202; 0.3149 0.5897 0.5686; 0.4321 0.5870 0.3158; 0.3147 0.5814 0.0674; 0.3730 0.3573 0.8705; 0.3842 0.3542 0.6235; 0.3658 0.3556 0.3727; 0.3876 0.3552 0.1233; 0.4240 0.0946 0.8270; 0.3113 0.0894 0.5755; 0.4294 0.0902 0.3241; 0.2934 0.0859 0.0716; 0.1223 0.8783 0.8708; 0.1284 0.8945 0.6257; 0.1141 0.8924 0.3770; 0.1393 0.8784 0.1309; 0.1777 0.6521 0.8193; 0.0651 0.6588 0.5717; 0.1849 0.6580 0.3210; 0.0690 0.6420 0.0737; 0.1278 0.3941 0.8745; 0.1336 0.3904 0.6252; 0.1188 0.4014 0.3779; 0.1280 0.3526 0.1223; 0.1664 0.1461 0.8413; 0.0596 0.1688 0.5509; 0.1814 0.1593 0.3168"}}, "notes_on_the_results": {"doubts": ["In HSE06 the tetragonal cell has distorted with the cell's own period, and only 76% of the Hf and Zr that could have eight bonds keep them. That can halve its permittivity."]}, "run_times": ["one phase's search with PET-MAD, and its r²SCAN+rVV10 relaxations in our DFT code, 6 runs (95 atoms): 812 to 2,886 s each on 8 vCPUs (AMD EPYC).", "r²SCAN+rVV10 relaxations and responses to fields and strains, for 3 phases, in our DFT code (95 atoms): 2,437 s on 16 vCPUs (AMD EPYC).", "the phases relaxed again in r²SCAN, in our DFT code, with steps from PET-MAD (95 atoms): 189 s on 8 vCPUs (AMD EPYC).", "r²SCAN relaxations and responses to fields and strains, for 3 phases, in our DFT code (95 atoms): 1,626 s on 16 vCPUs (Intel Xeon).", "the phases relaxed again in PBEsol, in our DFT code, with steps from PET-MAD (95 atoms): 156 s on 8 vCPUs (AMD EPYC).", "PBEsol relaxations and responses to fields and strains, for 3 phases, in our DFT code (95 atoms): 1,195 s on 16 vCPUs (Intel Xeon).", "the phases relaxed again in LDA, in our DFT code, with steps from PET-MAD (95 atoms): 201 s on 8 vCPUs (AMD EPYC).", "LDA relaxations and responses to fields and strains, for 3 phases, in our DFT code (95 atoms): 878 s on 16 vCPUs (AMD EPYC).", "HSE06 relaxations and responses to fields and strains, for 3 phases, in our DFT code (95 atoms): 375 s on one H200."]}